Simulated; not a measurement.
{"series": "Adsorption of AcOH on α-Al₂O₃(0001), beyond DFT", "what_changes": "how the surface is ended", "about": "These values are gathered from the members' own records, and the series may have further members that aren't given here. A pair of members is compared in the methods that have both. The methods disagree on it if two put it in opposite orders, each by more than any stated margin, and it's otherwise too close to tell if one is within that margin. Signs are counted likewise. A percentage is null where the mean size is within the margin. Agreement between methods doesn't show that they're right.", "quantities": [{"quantity": "adsorption energy, in eV", "methods_and_checks": ["Plane-wave PAW DFT, with one adsorbate in a periodic slab's cell. A learned potential proposed the poses, r²SCAN+rVV10 relaxed the best, and the other functionals took its lowest structure, which they relaxed again on metals and left as it was elsewhere, so another form may be lower in them. Each value is for the lowest structure found in which the adsorbate stays whole, counted from the clean slab and the free adsorbate, and is negative for binding. A member that reacted in every start, or in effect in its lowest structure, is missing. Reactions weren't searched for and no barrier was calculated, so a member with no remark on a lower product may be only metastable too. Members can also differ in their cell, as each one's coverage shows, and unlike surfaces in their slab's thickness and in how fully they're ended. The methods beyond DFT are single points on r²SCAN+rVV10's structures. The RPA takes the whole slab and PBEsol's orbitals, and rSE adds renormalised single excitations. A CCSD(T)-corrected value is RPA+rSE's on the slab, or failing that r²SCAN+rVV10's, plus CCSD(T)'s difference from it on a capped cluster."], "members": [{"member": "bare α-Al₂O₃(0001)", "note": "0.7 per nm²; O bonded to the surface's Al at 1.87 Å; the search also met a lower product of a reaction, at -2.42 eV in r²SCAN+rVV10; in RPA+rSE its class passed our check against measurements", "RPA+rSE": -1.62, "RPA": -1.48, "r²SCAN+rVV10": -1.71, "rev-vdW-DF2": -1.51, "RPBE-D3": -1.43, "HSE06-D3": -1.73, "ωB97M-V": -1.69}, {"member": "fluorinated α-Al₂O₃(0001), with 15.3 bridging F per nm²", "note": "0.7 per nm²; no bond to the surface; in r²SCAN+rVV10 its class is unchecked against measurements; in RPA+rSE its class is unchecked against measurements", "RPA+rSE": -0.26, "RPA": -0.2, "r²SCAN+rVV10": -0.32, "rev-vdW-DF2": -0.25, "RPBE-D3": -0.26, "HSE06-D3": -0.31, "ωB97M-V": -0.31}, {"member": "hydroxylated α-Al₂O₃(0001), with 15.3 bridging OH per nm²", "note": "0.7 per nm²; hydrogen-bonded; in r²SCAN+rVV10 its class is unchecked against measurements; in RPA+rSE its class is unchecked against measurements", "RPA+rSE": -0.93, "RPA": -0.8, "r²SCAN+rVV10": -1.03, "rev-vdW-DF2": -0.97, "RPBE-D3": -0.93, "HSE06-D3": -1.02, "ωB97M-V": -0.95}], "agreement": {"margin": 0.05, "all methods": {"on_each_member's_sign": {"agree": 3, "disagree": 0}, "on_each_pair's_order": {"agree": 3, "disagree": 0}}, "RPA against RPA+rSE": {"on_each_member's_sign": {"agree": 3, "disagree": 0}, "on_each_pair's_order": {"agree": 3, "disagree": 0}, "mean_difference": 0.11, "mean_absolute_difference_as_percent_of_the_mean_size": 11.7, "mean_absolute_difference_in_changes_between_members_as_percent_of_their_mean_size": 5.9}, "r²SCAN+rVV10 against RPA+rSE": {"on_each_member's_sign": {"agree": 3, "disagree": 0}, "on_each_pair's_order": {"agree": 3, "disagree": 0}, "mean_difference": -0.0833, "mean_absolute_difference_as_percent_of_the_mean_size": 8.9, "mean_absolute_difference_in_changes_between_members_as_percent_of_their_mean_size": 2.9}, "rev-vdW-DF2 against RPA+rSE": {"on_each_member's_sign": {"agree": 3, "disagree": 0}, "on_each_pair's_order": {"agree": 3, "disagree": 0}, "mean_difference": 0.0267, "mean_absolute_difference_as_percent_of_the_mean_size": 5.7, "mean_absolute_difference_in_changes_between_members_as_percent_of_their_mean_size": 11.0}, "RPBE-D3 against RPA+rSE": {"on_each_member's_sign": {"agree": 3, "disagree": 0}, "on_each_pair's_order": {"agree": 3, "disagree": 0}, "mean_difference": 0.0633, "mean_absolute_difference_as_percent_of_the_mean_size": 6.8, "mean_absolute_difference_in_changes_between_members_as_percent_of_their_mean_size": 14.0}, "HSE06-D3 against RPA+rSE": {"on_each_member's_sign": {"agree": 3, "disagree": 0}, "on_each_pair's_order": {"agree": 3, "disagree": 0}, "mean_difference": -0.0833, "mean_absolute_difference_as_percent_of_the_mean_size": 8.9, "mean_absolute_difference_in_changes_between_members_as_percent_of_their_mean_size": 4.4}, "ωB97M-V against RPA+rSE": {"on_each_member's_sign": {"agree": 3, "disagree": 0}, "on_each_pair's_order": {"agree": 3, "disagree": 0}, "mean_difference": -0.0467, "mean_absolute_difference_as_percent_of_the_mean_size": 5.0, "mean_absolute_difference_in_changes_between_members_as_percent_of_their_mean_size": 3.7}}}]}